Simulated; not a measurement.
{"formula": "Ba4SnI4", "space_group": "C2/m", "property": "electric field gradients and quadrupole couplings", "method": {"name": "r²SCAN+rVV10", "program": "dft", "known_error": "In our tests on 74 crystals, 83 quadrupole couplings of various elements lay typically 10% from the measured ones, and within 25% four times in five, though small ones can be far off."}, "notes": ["The gradients are for atoms at rest. Vzz is the tensor's principal value of largest size. A coupling is the size of eQVzz/h, for the isotope's tabulated quadrupole moment Q (Stone, IAEA, INDC(NDS)-0833, 2021). A site's number counts its element's sites in the structure's order.", "Spin–orbit coupling is left out, which can move the gradients at and beside Sn and I. In our tests it moved some heavy elements' by next to nothing, and Bi's in Bi₂Se₃ by over half."], "caution": "The crystal's structure or ground state is in some doubt; see the notes after the results.", "values": {"sites": {"Ba1": {"Vzz_1e21_V_per_m2": -8.24, "asymmetry": 0.18, "isotope": "137Ba", "quadrupole_coupling_size_MHz": 47.0, "highest_NQR_line_MHz": 23.6}, "Ba2": {"Vzz_1e21_V_per_m2": 7.55, "asymmetry": 0.75, "isotope": "137Ba", "quadrupole_coupling_size_MHz": 43.1, "highest_NQR_line_MHz": 23.5}, "Sn": {"Vzz_1e21_V_per_m2": 3.03, "asymmetry": 0.37}, "I1": {"Vzz_1e21_V_per_m2": -6.1, "asymmetry": 0.72, "Vzz_axis": "towards a neighbouring Ba", "isotope": "127I", "quadrupole_coupling_size_MHz": 102, "highest_NQR_line_MHz": 28.2}, "I2": {"Vzz_1e21_V_per_m2": 4.06, "asymmetry": 0.14, "Vzz_axis": "towards a neighbouring Ba", "isotope": "127I", "quadrupole_coupling_size_MHz": 67.6, "highest_NQR_line_MHz": 20.2}}}, "structure": {"cell": {"a": 16.791, "b": 5.067, "c": 11.564, "beta": 116.97}, "sites": [["Ba", "4i", 0.1825, 0, 0.2852], ["Ba", "4i", 0.415, 0, 0.1099], ["Sn", "2a", 0, 0, 0], ["I", "4i", 0.2084, 0, 0.8061], ["I", "4i", 0.3904, 0, 0.575]], "relaxed_in": "r²SCAN+rVV10", "starting_structure": "a calculated one from the Alexandria database"}, "ground_state": {"method": "r²SCAN+rVV10", "program": "dft", "energy_above_hull_meV_per_atom": 18, "magnetic_order": "none"}, "notes_on_the_results": {"notes": ["By Löwdin's projections, I1's p orbital along the axis of Vzz holds 1.82 electrons, and the two across it 1.77 each on average; I2's p orbital along the axis of Vzz holds 1.77 electrons, and the two across it 1.80 each on average. These counts move charge from anions to cations, so they compare only between sites with like neighbours, and to about 0.03 electron. In our tests an imbalance of under 0.2 electron followed the gradient poorly.", "The remaining notes are on the crystal's structure and ground state.", "In r²SCAN+rVV10, a gap as narrow as this crystal's is often half the real one, or less."]}, "run_times": {"this_property": ["r²SCAN+rVV10 single point with electric field gradients (9 atoms, 108 k-points): 11 s on 16 vCPUs (AMD EPYC).", "r²SCAN+rVV10 single point (9 atoms, 108 k-points): 16 s on 16 vCPUs (Intel Xeon).", "Together these used 7.2 vCPU-minutes."]}}